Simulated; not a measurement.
{"formula": "Mg4In10Ga", "space_group": "I4/m", "property": "plasma frequency and Fermi velocity", "method": {"name": "r²SCAN", "program": "The DFT code and BoltzTraP2 26.3.1", "known_error": "In our tests on 28 metals, its plasma frequencies missed the measured ones by 13% in the median and were mostly too high, most of all in the magnets Fe and FeSn, at 1.7 and 2.6 times the measured."}, "notes": ["BoltzTraP2 interpolated the bands from 4763 irreducible k-points. The sums over the Fermi surface are at 300 K, without spin–orbit coupling. The plasma frequency is Drude's, unscreened. All electrons are taken to have one mean free path λ, which isn't calculated. Correlations that make electrons heavier are left out."], "values": {"plasma_frequency_eV": 5.6, "rms_fermi_velocity_1e5_m_per_s": 8.81, "resistivity_times_mean_free_path_1e-16_ohm_m2": 14.6, "lowest_plasma_frequency_eV": 4.63, "highest_plasma_frequency_eV": 6.02, "resistivity_times_mean_free_path_along_best_axis_1e-16_ohm_m2": 12.9, "resistivity_times_mean_free_path_along_worst_axis_1e-16_ohm_m2": 19.6}, "structure": {"cell": {"a": 10.089, "c": 7.728}, "sites": [["Mg", "8h", 0.2539, 0.4259, 0], ["In", "4d", 0, 0.5, 0.25], ["In", "16i", 0.1048, 0.2133, 0.2014], ["Ga", "2a", 0, 0, 0]], "relaxed_in": "r²SCAN", "starting_structure": "a calculated one from the Alexandria database"}, "ground_state": {"method": "r²SCAN", "program": "dft", "energy_above_hull_meV_per_atom": 83, "magnetic_order": "none"}, "notes_on_the_results": {"notes": ["The plasma frequency is 6.02 eV in the ab plane and 4.63 along c, with a root mean square of 5.60. On their own k-mesh, these sums have 0.40 states per eV and atom at the Fermi level.", "The resistivity times λ is 12.9 × 10⁻¹⁶ Ω m² in the ab plane and 19.6 along c, with a harmonic mean of 14.6."]}, "run_times": {"this_property": ["r²SCAN single point with band energies, 13 runs (15 atoms, 108 k-points): from 11 s (bands at 32 k-points) to 3.4 min (bands at 1,588 k-points) on 16 vCPUs, summing to 15 min.", "BoltzTraP2, band interpolation and Boltzmann transport, 5 runs (15 atoms, 8 bands): from 9 s (94 irreducible k-points) to 18 s (1,566 irreducible k-points) on 4 vCPUs (AMD EPYC), summing to 61 s.", "BoltzTraP2, band interpolation and Boltzmann transport (15 atoms, 8 bands, 4,763 irreducible k-points): 76 s on 32 vCPUs (AMD EPYC).", "Together these used 4.6 vCPU-hours."]}}